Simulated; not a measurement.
{"formula": "RbAg2SbS4", "space_group": "P3_221", "property": "band gap", "method": {"name": "HSE06, without phonons or spin–orbit coupling, but for the values that name the coupling", "program": "dft", "known_error": "In our tests on 80 compounds of Cu or Ag, HSE06 missed the measured gap by 0.35 eV on average, and was usually too narrow."}, "notes": ["HSE06's band edges were sought on its k-mesh, at points where the ground state's bands lie at or near their edges, and where its own levels pointed to a narrower gap. So a place that symmetry doesn't fix is usually taken from those bands, and is only rough.", "The change that spin–orbit coupling makes to the gap is from HSE06 made self-consistent with it.", "Coordinates of k are in the reciprocal axes of the conventional cell."], "values": {"band_gap_eV": 1.73, "gap_type": "indirect", "valence_top_at": "A", "conduction_bottom_at": "Γ", "least_direct_gap_eV": 1.85, "least_direct_gap_at": "near k = (0, 0, 0.09)", "band_gap_with_spin_orbit_eV": 1.72, "least_direct_gap_with_spin_orbit_eV": 1.84}, "structure": {"cell": {"a": 6.617, "c": 16.616}, "sites": [["Rb", "3a", 0.4462, 0, "2/3"], ["Ag", "6c", 0.0952, 0.3912, 0.5719], ["Sb", "3b", 0.2795, 0, "1/6"], ["S", "6c", 0.0189, 0.4969, 0.948], ["S", "6c", 0.0948, 0.7605, 0.5071]], "relaxed_in": "r²SCAN+rVV10", "starting_structure": "a measured one from the Crystallography Open Database"}, "ground_state": {"method": "r²SCAN+rVV10", "program": "dft", "energy_above_hull_meV_per_atom": 6, "band_gap_eV": 1.03, "band_gap_with_spin_orbit_eV": 1.02, "magnetic_order": "none"}, "notes_on_the_results": {"notes": ["At their nearest, the two edges' k-points lie 0.19 Å⁻¹ apart."]}, "run_times": {"this_property": ["HSE06 single point with band energies (24 atoms, 36 k-points, bands at 4 k-points): 63 s on 32 vCPUs (AMD EPYC).", "HSE06 single point with band energies (24 atoms, 9 k-points, bands at 2 k-points): 50 s on 16 vCPUs (AMD EPYC).", "HSE06+SOC single point with band energies (24 atoms, 9 k-points, bands at 2 k-points): 2.8 min on 32 vCPUs (AMD EPYC).", "Together these used 2.3 vCPU-hours."]}}